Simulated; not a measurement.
{"formula": "Ti3Zn3O", "space_group": "Fd-3m", "property": "phonon-limited electrical resistivity", "method": {"name": "Harmonic phonons and their coupling to the electrons by linear response in r²SCAN, without spin–orbit coupling, and then the Boltzmann equation, whose result our own script scales to the converged plasma energy", "program": "dft", "known_error": "In our tests it gave 0.35 to 1.6 times the measured resistivities of 37 compounds, and typically 0.85 times."}, "notes": ["The mesh of phonons stands for a supercell 11 Å wide. The electrons' smearing of 0.4 eV, with which the phonons were calculated, can hide a weak charge-density wave. For the sums over the Fermi surface, the phonons and their coupling were interpolated onto a much denser mesh.", "Spin fluctuations are left out, and if they are strong here they would add to the resistivity.", "In our tests on 20 superconductors, λ in r²SCAN was typically 1.5 times the value inferred from experiment."], "caution": "Some of these results are doubtful; see the notes after them.", "structure": {"origin_choice": 2, "cell": {"a": 11.398}, "sites": [["Ti", "48f", 0.4446, 0.125, 0.125], ["Zn", "16c", 0, 0, 0], ["Zn", "32e", 0.2093, 0.2093, 0.2093], ["O", "16d", 0.5, 0.5, 0.5]], "relaxed_in": "r²SCAN", "starting_structure": "a calculated one from the Alexandria database"}, "values": {"resistivity_300K_microohm_cm": 120, "resistivity_rise_300K_percent_per_K": 0.39, "resistivity_77K_microohm_cm": 14, "resistivity_of_8nm_wire_along_best_of_three_axes_300K_microohm_cm": 150, "current_weighted_mean_free_path_300K_nm": 1.9, "drude_lifetime_300K_fs": 8.9, "electronic_thermal_conductivity_by_wiedemann_franz_300K_W_per_m_K": 6.1, "plasma_energy_eV": 2.1, "root_mean_square_fermi_speed_1e6_m_per_s": 0.17, "states_of_both_spins_at_fermi_level_per_eV_per_atom": 0.76, "electron_phonon_coupling_lambda": 0.58, "transport_electron_phonon_coupling": 0.58, "phonon_energy_below_which_half_of_the_transport_coupling_lies_meV": 23, "phonon_energy_below_which_half_of_the_resistivity_at_77K_lies_meV": 18}, "ground_state": {"method": "r²SCAN", "program": "dft", "energy_above_hull_meV_per_atom": 0, "magnetic_order": "none"}, "notes_on_the_results": {"notes": ["The density of states is averaged over much less than 0.1 eV, and a mean over that range differs from it.", "In μΩ cm, the resistivity is 1207 times the transport coupling, λ_tr, over the square of the plasma energy in eV, times 0.91 for how fully 300 K excites the phonons, and times 0.85 for the rest: the current favours the states that scatter least, and the bands change within kT of the Fermi level. The rise with temperature and the value at 77 K are by Ziman's formula, which at 77 K lay 10 to 80% above the full Boltzmann equation in our tests.", "The mean free path is so short that a real crystal's resistivity would begin to saturate, below the value given. The wire is a square one along an edge of the cubic cell, whose walls scatter every electron diffusely. Wires in other directions may differ: in our two tests on cubic metals, they gave up to 7% more in NiAl, and about twice as much in ReO₃.", "The mean free path isn't scaled to the converged plasma energy, and its convergence with the mesh for the Fermi surface wasn't checked. With an eighth of the points on the mesh for the Fermi surface, the resistivity comes out within 1%, and the wire's differs by under 1%. The full mesh's density of states is within 3% of the converged one. The phonons' own mesh wasn't refined. At q = (0.5, 0.5, 0.5) in the reciprocal axes of the cell that is given, where a distortion would double the primitive cell, the phonons are merely interpolated, so an instability there could be missed."]}, "run_times": {"this_property": ["r²SCAN single point, 2 runs (28 atoms): 7 s (3×3×3 k-mesh) and 21 s (6×6×6 k-mesh) on 4 vCPUs (AMD EPYC).", "r²SCAN relaxation (28 atoms, 5×5×5 k-mesh, 3 steps): 9 s on 16 vCPUs (AMD EPYC).", "r²SCAN DFPT electron–phonon coupling with its ground state, Boltzmann resistivity and Eliashberg equations (28 atoms, 108 k-points, 4-point q-mesh, 2,048-point fine k- and q-mesh): 80 min on 60 vCPUs (Intel Xeon).", "Together these used 80 vCPU-hours."]}}